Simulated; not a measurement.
{"formula": "K2Ni(H2P2O7)2·2H2O", "space_group": "P-1", "property": "band gap", "method": {"name": "HSE06, without phonons or spin–orbit coupling", "program": "dft", "known_error": "In our tests on 44 magnetic insulators of 3d metals, HSE06 missed the measured gap, mostly an edge of absorption, by 0.7 eV on average, and was usually too wide."}, "notes": ["The least direct gap is taken within one spin.", "Excitations within a partly filled d shell can absorb light far below this gap.", "Coordinates of k are in the reciprocal axes of the conventional cell.", "The remaining notes are on the crystal's structure and ground state.", "r²SCAN+U can choose the wrong magnetic order, or give one to a crystal that really has none."], "caution": "The crystal's structure or ground state is in some doubt; see the notes after the results.", "values": {"band_gap_eV": 6.27, "gap_type": "indirect, but nearly direct", "valence_top_at": "zone-boundary point k = (0.5, 0, 0)", "conduction_bottom_at": "zone-boundary point k = (0.5, 0.5, 0)", "least_direct_gap_eV": 6.29, "least_direct_gap_at": "zone-boundary point k = (0.5, 0, 0)", "sizes_of_the_largest_moments_within_atomic_spheres_μB": {"Ni": 1.76}}, "structure": {"cell": {"a": 6.833, "b": 7.327, "c": 7.521, "alpha": 80.52, "beta": 72.33, "gamma": 83.08}, "sites": [["K", "2i", 0.3889, 0.7633, 0.201], ["Ni", "1a", 0, 0, 0], ["H", "2i", 0.114, 0.3113, 0.7875], ["H", "2i", 0.1276, 0.1712, 0.6461], ["H", "2i", 0.2509, 0.4536, 0.0328], ["H", "2i", 0.4449, 0.2249, 0.4276], ["P", "2i", 0.1761, 0.2231, 0.2553], ["P", "2i", 0.252, 0.6884, 0.7402], ["O", "2i", 0.0485, 0.2062, 0.7699], ["O", "2i", 0.0655, 0.7339, 0.6463], ["O", "2i", 0.2046, 0.1052, 0.1023], ["O", "2i", 0.244, 0.8278, 0.8682], ["O", "2i", 0.243, 0.4887, 0.8326], ["O", "2i", 0.2631, 0.1411, 0.4143], ["O", "2i", 0.266, 0.4158, 0.1661], ["O", "2i", 0.4374, 0.71, 0.5581]], "relaxed_in": "r²SCAN+U (U = 2.4 eV on Ni)", "starting_structure": "a measured one from the Crystallography Open Database"}, "ground_state": {"method": "r²SCAN+U", "program": "dft", "energy_above_hull_meV_per_atom": 0, "band_gap_eV": 5.1, "magnetic_order": "ferromagnetic", "kind_of_order_is_decided_in_this_method": false}, "notes_on_the_results": {"notes": ["Both edges belong to the minority spin.", "The remaining notes are on the crystal's structure and ground state.", "The magnetic order is undecided, since the lowest states are too close to rank with confidence."]}, "run_times": {"this_property": ["HSE06 single point with band energies (31 atoms, 3×3×3 k-mesh, bands at 9 k-points, spin-polarised): 97 s on 16 vCPUs (AMD EPYC)."]}}